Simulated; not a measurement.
{"formula": "Sr2Au3Si", "space_group": "Pmm2", "property": "surface energy and work function", "of": {"face": "(0 0 1)", "terminations": ["Au, with Sr at 1.22 Å beneath it as cut", "Au, with Sr at 0.99 Å beneath it as cut"]}, "method": {"name": "r²SCAN on a slab", "program": "dft", "known_error": "In our r²SCAN tests, work functions were 0.2 eV too low on average and up to 0.7 (37 faces of 16 crystals), and five elements' mean surface energies within 21% of measurement; compounds' are untested."}, "notes": ["The surface stress is rough: in our test on one face of a metal, it went from 0.8 to 1.9 N/m with the mesh and the thickness.", "The cut breaks 21.3 Sr–Au (3.34 to 3.53 Å) and 10.6 Au–Au (2.80 Å) bonds per nm², for the two new faces together.", "The slab's two sides differ, so its energy and stress are their means, and any pair of numbers is in the order of the terminations.", "The slab is bare and stoichiometric. A learned potential (PET-OMat) chose its cut and starting positions, from which r²SCAN relaxed it, with its middle held. A reconstruction may have been missed, and no other thickness was tried.", "The values leave out spin–orbit coupling."], "values": {"mean_surface_energy_J_per_m2": 0.92, "work_function_eV": [3.95, 4.0], "mean_tensile_surface_stress_averaged_over_directions_N_per_m": 0.4, "outer_atoms_move_out_from_slab_middle_A": [{"Au": -0.02}, {"Au": -0.08}]}, "structure": {"cell": {"a": 4.137, "b": 4.548, "c": 7.907}, "sites": [["Sr", "1a", 0, 0, 0], ["Sr", "1b", 0, 0.5, 0.4862], ["Au", "1c", 0.5, 0, 0.332], ["Au", "1c", 0.5, 0, 0.6898], ["Au", "1d", 0.5, 0.5, 0.1251], ["Si", "1d", 0.5, 0.5, 0.8103]], "relaxed_in": "r²SCAN", "starting_structure": "a calculated one from the Alexandria database", "slab": {"atoms": 12, "thickness_A": 15.8, "surface_cell": {"a": 4.14, "b": 4.55, "gamma": 90.0}}}, "ground_state": {"method": "r²SCAN", "program": "dft", "energy_above_hull_meV_per_atom": 31, "magnetic_order": "none"}, "notes_on_the_results": {"notes": ["Another cut of this face gives 0.93 J/m², as the mean of its two sides."]}, "run_times": {"this_property": ["The learned potential PET-OMat, first guess at the structure, which DFT may not use (6 atoms): 8 s on 4 vCPUs (AMD EPYC).", "The learned potential PET-OMat, screening and relaxations of candidate slabs, 3 runs (at most 112 atoms): from 37 s (1 face) to 2.6 min (12 faces) on 16 vCPUs (AMD EPYC), summing to 4.2 min.", "r²SCAN relaxation in a fixed cell, 5 runs (cell with vacuum): from 15 s (12 atoms, 72 k-points, 4 steps) to 5.2 min (60 atoms, 18 k-points, 7 steps) on 16 vCPUs, summing to 13 min.", "r²SCAN single point, 9 runs: from 12 s (6 atoms, 1,512 k-points) to 4.6 min (48 atoms, 49 k-points, cell with vacuum) on 16 vCPUs, summing to 17 min.", "Together these used 9.0 vCPU-hours.", "These runs were for 5 cuts of its faces together."]}}